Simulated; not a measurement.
{"formula": "LiAcCd2O4", "space_group": "Cmcm", "property": "electric field gradients and quadrupole couplings", "method": {"name": "r²SCAN", "program": "dft", "known_error": "In our tests on 74 crystals, 83 quadrupole couplings of various elements lay typically 10% from the measured ones, and within 25% four times in five, though small ones can be far off."}, "notes": ["The gradients are for atoms at rest. Vzz is the tensor's principal value of largest size. A coupling is the size of eQVzz/h, for the isotope's tabulated quadrupole moment Q (Stone, IAEA, INDC(NDS)-0833, 2021). A site's number counts its element's sites in the structure's order.", "We haven't compared a gradient at Ac with measurement, so the known error doesn't cover it.", "The values leave out spin–orbit coupling.", "The remaining notes are on the crystal's structure and ground state.", "The gap of an oxide of Zn, Cd, In or tetravalent Sn in r²SCAN is often half the real one."], "caution": "Some of these results are doubtful; see the notes after them.", "values": {"sites": {"Li": {"Vzz_1e21_V_per_m2": 0.03, "asymmetry": 0.46, "Vzz_axis": "along b", "isotope": "7Li", "quadrupole_coupling_size_MHz": 0.029, "highest_NQR_line_MHz": 0.015}, "Cd": {"Vzz_1e21_V_per_m2": -7.02, "asymmetry": 0.44}, "Ac": {"Vzz_1e21_V_per_m2": -14.0, "asymmetry": 0.95}, "O1": {"Vzz_1e21_V_per_m2": -4.48, "asymmetry": 0.57, "isotope": "17O", "quadrupole_coupling_size_MHz": 2.77, "highest_NQR_line_MHz": 0.787}, "O2": {"Vzz_1e21_V_per_m2": 4.34, "asymmetry": 0.14, "isotope": "17O", "quadrupole_coupling_size_MHz": 2.69, "highest_NQR_line_MHz": 0.803}, "O3": {"Vzz_1e21_V_per_m2": 0.86, "asymmetry": 0.27, "isotope": "17O", "quadrupole_coupling_size_MHz": 0.531, "highest_NQR_line_MHz": 0.157}}}, "structure": {"cell": {"a": 3.484, "b": 11.147, "c": 11.079}, "sites": [["Li", "4c", 0, 0.1597, 0.25], ["Cd", "8f", 0, 0.3692, 0.5511], ["Ac", "4c", 0, 0.8912, 0.25], ["O", "4a", 0, 0, 0], ["O", "4c", 0, 0.5641, 0.25], ["O", "8f", 0, 0.2742, 0.1249]], "relaxed_in": "r²SCAN", "starting_structure": "a calculated one from the Alexandria database"}, "ground_state": {"method": "r²SCAN", "program": "dft", "energy_above_hull_meV_per_atom": 33, "magnetic_order": "none"}, "notes_on_the_results": {"notes": ["Where the asymmetry is near 1, Vzz's sign and axis say little."]}, "run_times": {"this_property": ["r²SCAN single point with electric field gradients (16 atoms, 192 k-points): 71 s on 4 vCPUs (Intel Xeon)."]}}